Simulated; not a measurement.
{"formula": "NiSn(SO4)2", "space_group": "C2/m", "property": "effective masses", "method": {"name": "r²SCAN+U without spin–orbit coupling or phonons, as the bare bands' conductivity masses, averaged over each edge's carriers at 300 K", "program": "The DFT code and BoltzTraP2 26.3.1"}, "notes": ["A carrier's mass is the harmonic mean over directions.", "The distance to the next band is the least at one k-point, among the states within 0.1 eV of the edge.", "The masses are averaged over magnetic domains.", "The moments are held in their order, which a real crystal may have lost at 300 K. Another order, even of nearly the same energy, can halve or double a heavy mass.", "These masses can depend strongly on the U, and with the same U two codes differed by a quarter in one of our tests. Real carriers in such a crystal may hop as small polarons, which are left out.", "The remaining notes are on the crystal's structure and ground state.", "In our tests on oxides of divalent Mn or Ni, the gap in r²SCAN with a U was mostly too narrow, by up to 1.8 eV.", "r²SCAN+U can choose the wrong magnetic order, or give one to a crystal that really has none."], "caution": "Some of these results are doubtful; see the notes after them.", "values": {"electron_mass_mₑ": 11, "electron_masses_by_direction_mₑ": {"at 9° from [10−1]": 5.6, "along b": 13, "at 3° from [101]": 36}, "electron_density_of_states_mass_mₑ": 14, "effective_density_of_conduction_states_at_300_K_per_cm3": 1.3e+21, "distance_to_the_next_conduction_band_of_its_spin_eV": 0.02, "hole_mass_mₑ": 3.2, "hole_masses_by_direction_mₑ": {"along b": 1.7, "at 2° from [10−1]": 3.7, "at 4° from [101]": 14}, "hole_density_of_states_mass_mₑ": 5.7, "effective_density_of_valence_states_at_300_K_per_cm3": 3.4e+20, "distance_to_the_next_valence_band_of_its_spin_eV": 0.11}, "structure": {"cell": {"a": 8.059, "b": 5.218, "c": 7.318, "beta": 93.63}, "sites": [["Ni", "2a", 0, 0, 0], ["Sn", "2c", 0, 0, 0.5], ["S", "4i", 0.3684, 0, 0.2169], ["O", "4i", 0.246, 0, 0.0626], ["O", "4i", 0.2982, 0, 0.3986], ["O", "8j", 0.0235, 0.2671, 0.7923]], "relaxed_in": "r²SCAN+U (U = 2.4 eV on Ni)", "starting_structure": "a calculated one from the Alexandria database"}, "ground_state": {"method": "r²SCAN+U", "program": "dft", "energy_above_hull_meV_per_atom": 47, "magnetic_order": "antiferromagnetic"}, "notes_on_the_results": {"notes": ["The magnetic cell is twice as large as the crystal's primitive cell. That folds the bands, so the next band can be the same one, brought from another wavevector."], "on_the_method": {"known_error": "We have no test on magnets or on bands as narrow as its electrons' and holes', whose masses depend strongly on the functional and the U, and whose real carriers often hop as small polarons."}}, "run_times": {"this_property": ["r²SCAN+U single point with band energies, 6 runs (24 atoms, 144 k-points, spin-polarised): from 24 s (bands at 2 k-points) to 1.7 min (bands at 320 k-points) on 16 vCPUs (AMD EPYC), summing to 6.6 min.", "BoltzTraP2, band interpolation and Boltzmann transport (24 atoms, 10 bands, 572 irreducible k-points): 7 s on 4 vCPUs (AMD EPYC).", "Together these used 1.8 vCPU-hours."]}}